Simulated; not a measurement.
{"formula": "ScRh3", "space_group": "Pm-3m", "property": "surface energy and work function", "of": {"face": "(1 1 0)", "termination": "half a plane of Rh, with ScRh at 1.38 Å beneath it as cut"}, "method": {"name": "r²SCAN on a slab", "program": "dft", "known_error": "In our r²SCAN tests, work functions were 0.2 eV too low on average and up to 0.7 (37 faces of 16 crystals), and five elements' mean surface energies within 21% of measurement; compounds' are untested."}, "notes": ["The surface stress is rough: in our test on one face of a metal, it went from 0.8 to 1.9 N/m with the mesh and the thickness.", "The cut leaves half of one plane on each side, and a face that ends in a whole plane can have very different values.", "The cut breaks 28.0 Rh–Rh (2.75 Å) and 28.0 Sc–Rh (2.75 Å) bonds per nm², for the two new faces together.", "The slab is bare and stoichiometric. A learned potential (PET-OMat) chose its cut and starting positions, from which r²SCAN relaxed it. A reconstruction may have been missed, and no other thickness was tried."], "values": {"surface_energy_J_per_m2": 2.23, "work_function_eV": 4.21, "tensile_surface_stress_averaged_over_directions_N_per_m": 1.9, "outer_atoms_move_out_from_slab_middle_A": {"Rh": -0.2}}, "structure": {"cell": {"a": 3.896}, "sites": [["Sc", "1a", 0, 0, 0], ["Rh", "3c", 0, 0.5, 0.5]], "relaxed_in": "r²SCAN", "starting_structure": "a measured one from the Crystallography Open Database", "slab": {"atoms": 48, "thickness_A": 16.5, "surface_cell": {"a": 5.51, "b": 7.79, "gamma": 90.0}}}, "ground_state": {"method": "r²SCAN", "program": "dft", "energy_above_hull_meV_per_atom": 0, "magnetic_order": "none"}, "notes_on_the_results": {"notes": ["Another cut of this face gives 2.25 J/m², as the mean of its two sides."]}, "run_times": {"this_property": ["The learned potential PET-OMat, first guess at the structure, which DFT may not use (4 atoms): 8 s on 4 vCPUs (Intel Xeon).", "The learned potential PET-OMat, screening and relaxations of candidate slabs, 3 runs (at most 112 atoms): from 28 s (1 face) to 68 s (8 faces) on 16 vCPUs (AMD EPYC), summing to 2.2 min.", "r²SCAN relaxation in a fixed cell, 4 runs (cell with vacuum): from 17 s (28 atoms, 49 k-points, 4 steps) to 58 s (48 atoms, 35 k-points, 5 steps) on 16 vCPUs (AMD EPYC), summing to 2.2 min.", "r²SCAN single point, 3 runs (cell with vacuum): from 18 s (28 atoms, 100 k-points) to 82 s (48 atoms, 70 k-points) on 16 vCPUs (AMD EPYC), summing to 2.3 min.", "r²SCAN single point, 5 runs: from 13 s (4 atoms, 3,332 k-points) to 48 s (8 atoms, 1,680 k-points) on 4 vCPUs (AMD EPYC), summing to 2.8 min.", "Together these used 2.0 vCPU-hours.", "These runs were for 4 cuts of its faces together."]}}